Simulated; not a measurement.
{"fragment": "CH3O", "formula": "CH3O", "face": "θ-CuAl₂(001)", "about": "Part of a network of reactions for the thermal atomic layer deposition of CuAl2 on itself. The slab was cut from the crystal at rev-vdW-DF2's lattice (a = 6.044, c = 4.870 Å), and is 7.1 Å thick, with its lowest 55% of atoms held and Al outermost. In rev-vdW-DF2 it had the lowest surface energy of 29 endings of 9 low-index faces that aren't polar, each in its smallest cell, at chemical potentials midway between those of the film's equilibria with its two neighbouring solids. In rev-vdW-DF2's tests of this slab with Cl, CO and an adatom, a finer k-mesh than the energies' moved an energy of adsorption by up to 0.07 eV (5.8%), a wider cell (where the site was the same) by 0.02 eV (1.8%), and more held layers by 0.10 eV (8.0%), where the percentages are of those energies' mean size. The film is taken to be this form of the crystal, though it may grow in another, or be amorphous.", "method": "Plane-wave PAW DFT. rev-vdW-DF2 made the structures and vibrations, from starts that learned potentials proposed, and r²SCAN+rVV10, optB88-vdW and RPBE are single points on those structures. optB88-vdW is close kin to rev-vdW-DF2, so their agreement shows little, and RPBE has no dispersion, so it binds large fragments too weakly. A star marks what is adsorbed. Each fragment is alone in its cell on a clean face, where a film that grows is crowded and rough. Energies are electronic, with no zero-point energy unless they say so. The slab is Al64Cu24, with its lowest 48 atoms held, in a cell of 1.46 nm² by 22.5 Å, with a dipole correction. Its k-mesh is 3×3 for structures and 3×3 for energies, which are extrapolated from a Gaussian smearing of 0.2 eV. Each energy had a search for lower electronic states. rev-vdW-DF2's also tested for a magnet, and the other methods have spin only where it found one. Free molecules and solids were relaxed in rev-vdW-DF2 too, in cells and meshes of their own, and each method has one cutoff for them and the slab. Atoms count as bonded within 1.22 times the sum of their covalent radii plus 0.1 Å, and hollows of different stacking aren't told apart. Wavenumbers are with the slab held still, so by the reduced mass the stretch of a bond to one of its atoms is too low, by up to about half where that atom is much the lighter.", "search": "The learned potential PET-MAD relaxed 40 starts, which were made by docking it at random sites. It then tried 16 changes to the lowest. Another learned potential relaxed 96 more starts. DFT relaxed 3 of the proposed structures.", "known_errors": ["Against 9 binding energies of H, O and small molecules on Ru, Rh and Ir, derived from measurements, the mean absolute error was 0.33 eV (29% of the mean size) in rev-vdW-DF2, 0.49 (43%) in r²SCAN+rVV10, 0.33 (29%) in optB88-vdW and 0.29 (25%) in RPBE. In rev-vdW-DF2, all of them were too strong. RPBE's error is mostly that of NH₃ and two alkanes, which it binds too weakly or not at all. In rev-vdW-DF2, 7 differences between them of over 0.2 eV (0.61 on average) were 25% off, and 100% had the right sign. So rev-vdW-DF2 missed our pass mark (0.2 eV and 25%, with differences under 50% off and 85% right in sign). Trends between faces are barely tested. No measured case had a halogen, a precursor or a large ligand, or was on Mo or a compound.", "A random 75 early fragments were searched again, about three times as hard and from another seed. In rev-vdW-DF2 that found a state over 0.1 eV lower (3% of a mean formation energy) in 6 of them, by at most 0.8 eV. The larger ones among them had had about 50 to 65 starts on PET-MAD, where later ones have 112."], "formation_energy_eV": {"reaction": "CH4(g) + H2O(g) → CH3O* + 1.5 H2(g)", "rev-vdW-DF2": -0.45, "r²SCAN+rVV10": -0.57, "optB88-vdW": -0.58, "RPBE": 0.22, "range": "0.80 eV, 176% of their mean size (0.13 eV without RPBE)", "signs": "differ, but only by RPBE's"}, "in_rev-vdW-DF2": {"bonded": "O to 2 Al", "bonds_to_the_slab_Å": {"O5–Al(s)": [1.89, 1.89]}, "own_bonds_Å": {"C1–H2": 1.1, "C1–H3": 1.1, "C1–H4": 1.1, "C1–O5": 1.45}, "bader_charge_e": -0.97, "bader_charges_e": {"C1": 0.45, "H2": 0.01, "H3": 0.03, "H4": 0.03, "O5": -1.49}, "work_function_eV": {"clean": 4.06, "with_it": 3.7}, "largest_move_of_a_slab_atom_Å": 0.2, "wavenumbers_cm-1": "42 70 130 184 305 374 975 1126 1149 1419 1437 1439 2919 2995 3024", "structure_Å": "C1 0.00 0.00 2.51; H2 -0.82 -0.74 2.52; H3 -0.32 0.91 3.04; H4 0.88 -0.42 3.01; O5 0.35 0.35 1.15; Al(s) 1.35 -0.71 -0.05; Al(s) -0.71 1.35 -0.05"}, "run_times": ["a search for a fragment's poses with the learned potential PET-MAD (93 atoms): 119 s on 16 vCPUs (AMD EPYC).", "relaxations with a learned potential, and not DFT (93 atoms): 8 s on one shared H100.", "rev-vdW-DF2 relaxation of a slab, 4 runs (88 to 93 atoms): 45 to 270 s each on 16 vCPUs (AMD EPYC).", "rev-vdW-DF2 single point on a slab, with a search for lower electronic states, 3 runs (88 to 93 atoms): 23 to 221 s each on 16 vCPUs (AMD EPYC).", "r²SCAN+rVV10 single point on a slab, with a search for lower electronic states, 2 runs (88 to 93 atoms): 96 to 109 s each on 16 vCPUs (AMD EPYC).", "optB88-vdW single point on a slab, with a search for lower electronic states, 2 runs (88 to 93 atoms): 29 to 38 s each on 16 vCPUs (AMD EPYC).", "RPBE single point on a slab, with a search for lower electronic states, 2 runs (88 to 93 atoms): 28 s each on 16 vCPUs (AMD EPYC).", "rev-vdW-DF2 force constants of an adsorbate by finite differences in the DFT code (93 atoms): 717 s on 16 vCPUs (AMD EPYC)."]}